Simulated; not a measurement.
{"step": "Al(N(CH3)2)I2* → Al(N(CH3)2)I* + I*", "face": "D0₂₃-ZrAl₃(110)", "about": "Part of a network of reactions for the thermal atomic layer deposition of ZrAl3 on itself. The slab was cut from the crystal at rev-vdW-DF2's lattice (a = 4.007, c = 17.296 Å), and is 8.6 Å thick, with its lowest 57% of atoms held and Al outermost. In rev-vdW-DF2 it had the lowest surface energy of 26 endings of 5 low-index faces that aren't polar, each in its smallest cell, at chemical potentials midway between those of the film's equilibria with its two neighbouring solids. In rev-vdW-DF2's tests of this slab with Cl, CO and an adatom, a finer k-mesh than the energies' moved an energy of adsorption by up to 0.03 eV (1.9%), a wider cell (where the site was the same) by 0.01 eV (0.7%), and more held layers by 0.05 eV (3.6%), where the percentages are of those energies' mean size. The film is taken to be this form of the crystal, though it may grow in another, or be amorphous.", "method": "Plane-wave PAW DFT in our DFT code. rev-vdW-DF2 made the structures and vibrations, from starts that learned potentials proposed, and r²SCAN+rVV10, optB88-vdW and RPBE are single points on those structures. optB88-vdW is close kin to rev-vdW-DF2, so their agreement shows little, and RPBE has no dispersion, so it binds large fragments too weakly. A star marks what is adsorbed. Each fragment is alone in its cell on a clean face, where a film that grows is crowded and rough. Energies are electronic, with no zero-point energy unless they say so. The slab is Al66Zr18, with its lowest 48 atoms held, in a cell of 1.47 nm² by 25 Å, with a dipole correction. Its k-mesh is 2×2 shifted for structures and 3×3 shifted for energies, which are extrapolated from a Gaussian smearing of 0.2 eV. Each energy had a search for lower electronic states. rev-vdW-DF2's also tested for a magnet, and the other methods have spin only where it found one. Wavenumbers are with the slab held still, so by the reduced mass the stretch of a bond to one of its atoms is too low, by up to about half where that atom is much the lighter. Reactants and products are each at their lowest found, and apart, from runs that aren't among those timed here. Free molecules and solids were relaxed in rev-vdW-DF2 too, in cells and meshes of their own, and each method has one cutoff for them and the slab. Atoms count as bonded within 1.22 times the sum of their covalent radii plus 0.1 Å, and hollows of different stacking aren't told apart.", "search": "The learned potential PET-MAD began 18 scans and 40 guesses with the bonds half made, and refined the lowest, which it also tried at 24 other places. Another learned potential climbed from 32 copies of the lowest tops. DFT tried 2 of the lowest paths, and a lower one may exist. Moves between sites and conformers are taken to be faster than the step. One calculator jumped between all these structures, which is the likely cause of any warning on its trajectory's energy.", "known_errors": ["Against 15 barriers of small molecules on Ru, Rh, Ir and NiAl, derived from measurements (three are those of functionals that match molecular beams, one of them RPBE), the mean absolute error was 0.41 eV (46% of the mean size) in rev-vdW-DF2, 0.50 (55%) in r²SCAN+rVV10, 0.35 (39%) in optB88-vdW and 0.16 (18%) in RPBE. On average rev-vdW-DF2 put the 7 from the gas 0.56 eV (77%) too low, the 5 splittings on the surface 0.29 eV (31%) too low and the 3 recombinations 0.28 eV (22%) too high. In rev-vdW-DF2, 29 differences between them of over 0.2 eV (0.87 on average) were 58% off, and 86% had the right sign. So rev-vdW-DF2 missed our pass mark (0.2 eV and 25%, with differences under 50% off and 85% right in sign). RPBE met it. Trends between faces are barely tested. No measured case had a halogen, a precursor or a large ligand, or was on Mo or a silicide.", "In all 26 whole reactions that were checked against tabulated enthalpies (of metal halides, carbonyls and RuO₄), all four methods put the way from the gaseous precursor to the film too far uphill, by a mean 1.6 to 1.9 eV a molecule (47% to 57% of the mean size). Their spread doesn't show this error, and how it's shared among the steps is unknown.", "A random 162 steps were searched again on PET-MAD alone, about three times as hard and from another seed. In rev-vdW-DF2 its top was over 0.1 eV lower (about 14% of a typical barrier) in 24, and that much higher in 11. Only 10 of the lower ones were converged saddles that lead to the products, and those were at most 0.5 eV lower.", "As a test of the program alone, VASP made r²SCAN+rVV10 single points on the same structures for 1099 steps of smaller fragments without spin. Its barriers differed from our DFT code's by a mean 0.004 eV (0.6% of their mean size), and by at most 0.03."], "outcome": "In DFT a rough band between a minimum of the reactants and one of the products showed no saddle above both, so the top is the highest minimum on it.", "top_above_the_reactants_eV": {"rev-vdW-DF2": -0.07, "r²SCAN+rVV10": -0.05, "optB88-vdW": -0.08, "RPBE": -0.05, "range": "0.03 eV, of values near zero (0.03 eV without RPBE)"}, "top_above_the_free_molecule_eV": {"rev-vdW-DF2": -2.91, "r²SCAN+rVV10": -3.01, "optB88-vdW": -2.89, "RPBE": -1.56, "range": "1.45 eV, 56% of their mean size (0.12 eV without RPBE)", "signs": "agree"}, "reaction_energy_eV": {"rev-vdW-DF2": -0.26, "r²SCAN+rVV10": -0.25, "optB88-vdW": -0.26, "RPBE": -0.41, "range": "0.16 eV, 54% of their mean size (0.01 eV without RPBE)", "signs": "agree"}, "rates": {"about": "By transition-state theory, at kT/h over the highest in free energy of the top and the two sides, with no tunnelling, diffusion or count of equivalent paths. Where two fragments meet, a constant is per site, and is to be multiplied by both coverages. The adsorbate's atoms vibrate harmonically on a rigid slab, with imaginary modes and those under 50 cm⁻¹ raised to that, which understates the entropy of what is loosely bound.", "°C": [200, 300, 400], "forward": "In every method its free energy only falls, so it's at the theory's ceiling of kT/h, about 1e13 per s.", "backward": {"rev-vdW-DF2_zero_point_change_to_the_top_eV": 0.01, "rev-vdW-DF2_prefactor_over_the_top_at_300_°C_per_s": "4.5e+12", "log10_rate_constant_per_s": {"rev-vdW-DF2": [9.9, 10.5, 10.9], "r²SCAN+rVV10": [10.0, 10.5, 10.9], "optB88-vdW": [9.9, 10.5, 10.9], "RPBE": [8.2, 9.1, 9.7], "range": [1.8, 1.4, 1.2], "range_without_RPBE": [0.1, 0.0, 0.0]}}, "from_the_gas": {"about": "Of an ideal gas that is trapped at every collision, and then either leaves or takes this step, on 15 sites a nm².", "collisions_per_site_and_s_at_10_Pa": [4500.0, 4100.0, 3800.0], "log10_chance_per_collision": {"rev-vdW-DF2": [0.0, 0.0, 0.0], "r²SCAN+rVV10": [0.0, 0.0, 0.0], "optB88-vdW": [0.0, 0.0, 0.0], "RPBE": [0.0, 0.0, 0.0], "range": [0.0, 0.0, 0.0], "range_without_RPBE": [0.0, 0.0, 0.0]}}}, "in_rev-vdW-DF2": {"apart": {"Al(N(CH3)2)I2*": "Al to 3 Al and 1 Zr; N to 1 Al; I to 1 Al (×2)", "Al(N(CH3)2)I*": "Al to 4 Al and 1 Zr; N to 1 Al", "I*": "I to 2 Al"}, "along_the_path": {"before": {"eV_against_the_top_on_the_structures_mesh": 0.0, "parting_Al1–I12_Å": 2.79, "bonded": "Al to 3 Al and 1 Zr; N to 1 Al; I to 1 Al (×2)"}, "top": {"eV_against_the_top_on_the_structures_mesh": 0.0, "parting_Al1–I12_Å": 2.79, "bonded": "Al to 3 Al and 1 Zr; N to 1 Al; I to 1 Al (×2)"}, "after": {"eV_against_the_top_on_the_structures_mesh": -0.19, "parting_Al1–I12_Å": 3.98, "bonded": "Al to 4 Al and 1 Zr; N to 1 Al; I to 2 Al"}}, "at_the_top": {"bonds_to_the_slab_Å": {"Al1–Al(s)": [2.8, 2.96, 3.03], "Al1–Zr(s)": [2.85], "N6–Al(s)": [2.02], "I11–Al(s)": [3.23], "I12–Al(s)": [2.83]}, "own_bonds_Å": {"Al1–N6": 1.99, "C2–N6": 1.48, "N6–C7": 1.48, "Al1–I11": 2.66, "Al1–I12": 2.79}, "bader_charge_e": -1.12, "bader_charges_e": {"Al1": 1.19, "C2": 0.29, "N6": -1.51, "C7": 0.28, "I11": -0.69, "I12": -0.72}, "work_function_eV": {"clean": 4.21, "with_it": 4.27}, "d_band_centre_of_the_bonded_atoms_when_clean_eV": 1.24, "largest_move_of_a_slab_atom_Å": 0.2, "wavenumbers_cm-1": "18 36 45 55 70 91 102 158 188 214 222 261 289 301 320 342 451 495 882 1017 1073 1089 1135 1205 1385 1414 1415 1431 1434 1447 2862 2896 2940 2959 2986 2994", "structure_Å": "Al1 0.00 0.00 1.36; C2 -1.29 2.42 2.60; H3 -2.24 2.06 2.17; H4 -1.23 2.08 3.65; H5 -1.31 3.53 2.58; N6 -0.13 1.93 1.82; C7 1.09 2.53 2.40; H8 1.99 2.19 1.86; H9 1.04 3.63 2.35; H10 1.20 2.24 3.46; I11 -2.04 -1.03 2.71; I12 2.17 -0.85 2.89; Zr(s) 0.17 -0.34 -1.47; Al(s) 2.63 -0.81 0.10; Al(s) -2.46 0.14 -0.27; Al(s) -0.37 2.34 -0.14"}}, "notes": ["Another path has a saddle in rev-vdW-DF2, at +0.26 eV from this top.", "No barrier was sought between the gas and its adsorbed state.", "In rev-vdW-DF2, r²SCAN+rVV10, optB88-vdW, RPBE the top lies below the reactants or the products, so the barrier is only the rise to the higher of those."], "run_times": ["a search for a fragment's poses with the learned potential PET-MAD (96 atoms): 684 s on 16 vCPUs (AMD EPYC).", "a search for a step's saddles with the learned potential PET-MAD (96 atoms): 697 s on 16 vCPUs (Intel Xeon).", "rev-vdW-DF2 search for a saddle and its ends in our DFT code, with the learned potential PET-MAD choosing the steps (96 atoms): 1,052 s on 16 vCPUs (AMD EPYC).", "rev-vdW-DF2 relaxation of a slab in our DFT code (84 atoms): 34 s on 16 vCPUs (Intel Xeon).", "rev-vdW-DF2 single point on a slab in our DFT code, with a search for lower electronic states, 3 runs (84 to 96 atoms): 63 to 272 s each on 16 vCPUs (AMD EPYC, Intel Xeon).", "r²SCAN+rVV10 single point on a slab in our DFT code, with a search for lower electronic states, 2 runs (84 to 96 atoms): 99 to 171 s each on 16 vCPUs (AMD EPYC).", "optB88-vdW single point on a slab in our DFT code, with a search for lower electronic states, 2 runs (84 to 96 atoms): 49 to 56 s each on 16 vCPUs (AMD EPYC).", "RPBE single point on a slab in our DFT code, with a search for lower electronic states, 2 runs (84 to 96 atoms): 31 to 36 s each on 16 vCPUs (AMD EPYC).", "searches for saddles and their ends with a learned potential, and not DFT (96 atoms): 20 s on one shared H100.", "rev-vdW-DF2 force constants of an adsorbate by finite differences in our DFT code, 2 runs (96 atoms): 388 to 476 s each on 16 vCPUs (AMD EPYC)."]}